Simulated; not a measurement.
{"formula": "SrAgP3O9", "space_group": "P-1", "property": "spin–orbit splittings at the band edges", "method": {"name": "r²SCAN with spin–orbit coupling", "program": "dft", "known_error": "In our tests on 11 semiconductors with no atom heavier than tellurium, r²SCAN's split-off energies were typically 5% under the measured ones (in Carrier and Wei, arXiv:cond-mat/0403409), while its gaps are usually too narrow, and its spin splittings have had only one test against measurement (Sakano et al., arXiv:1205.3005)."}, "notes": ["The bands, and so the gap, were made self-consistent with spin–orbit coupling, with no atom moved.", "The crystal has an inversion, which with time reversal keeps every level twofold, so no band's spins are split.", "Coordinates of k are in the reciprocal axes of the conventional cell.", "The remaining notes are on the crystal's structure and ground state.", "r²SCAN puts Cu's and Ag's filled d levels too high, so such a compound's gap is typically 0.8 to 1.5 eV too narrow, and can close."], "structure": {"cell": {"a": 6.804, "b": 7.193, "c": 7.871, "alpha": 83.58, "beta": 81.33, "gamma": 83.99}, "sites": [["Ag", "2i", 0.0184, 0.1031, 0.1543], ["Sr", "2i", 0.4957, 0.7674, 0.8592], ["P", "2i", 0.1078, 0.6128, 0.2259], ["P", "2i", 0.3072, 0.8277, 0.4425], ["P", "2i", 0.3311, 0.2884, 0.7747], ["O", "2i", 0.1263, 0.3531, 0.7058], ["O", "2i", 0.1634, 0.7543, 0.076], ["O", "2i", 0.1611, 0.41, 0.2086], ["O", "2i", 0.1915, 0.6635, 0.3938], ["O", "2i", 0.2652, 0.8333, 0.6329], ["O", "2i", 0.2771, 0.0025, 0.325], ["O", "2i", 0.3214, 0.1093, 0.8932], ["O", "2i", 0.4118, 0.4413, 0.849], ["O", "2i", 0.4612, 0.2531, 0.5921]], "relaxed_in": "r²SCAN", "starting_structure": "a guess, made by putting other elements into another crystal's structure, and relaxing or resizing it with learned potentials"}, "values": {"r²SCAN_gap_without_the_coupling_eV": 3.67, "r²SCAN_gap_with_the_coupling_eV": 3.62, "valence_top_at": "zone-boundary point k = (0, 0.5, 0.5)", "conduction_bottom_at": "Γ", "valence_spin_splitting_meV": 0, "valence_spin_splitting_coefficient_α_eV_Å": 0, "conduction_spin_splitting_meV": 0, "conduction_spin_splitting_coefficient_α_eV_Å": 0}, "ground_state": {"method": "r²SCAN", "program": "dft", "energy_above_hull_meV_per_atom": 0, "magnetic_order": "none"}, "notes_on_the_results": {"notes": ["Without the coupling, neither edge is a threefold level that lies clear of the other bands, so no split-off energy is given."]}, "run_times": {"this_property": ["r²SCAN+SOC single point with band energies (28 atoms, 30 k-points, with a search for the band edges over many further k-points): 36 s on 16 vCPUs (AMD EPYC)."]}}